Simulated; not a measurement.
{"formula": "AgGeTe4", "space_group": "P2_1/m", "property": "relaxed structure and formation energy", "method": {"name": "r²SCAN+rVV10", "program": "dft"}, "notes": ["A learned potential took the relaxation's first steps, and DFT finished it. No distortion of lower symmetry was looked for, except any that an order of spins or orbitals brings, so the crystal may be unstable against one.", "The values with spin–orbit coupling rest on a further run, with no atom moved. All the others leave it out.", "The hull is built from a list of measured and predicted phases of these elements, in the same method. Most of those were relaxed by a learned potential and then loosely by DFT, which in a few left the potential's cell as it was.", "In our tests the cohesive energies of 22 transition metals missed by 0.4 eV per atom on average, and a compound carries its elements' errors in proportion.", "The states at the Fermi level are averaged over about 0.1 eV.", "A label such as Te1 counts that element's sites, in the structure's order.", "The formation energy is relative to fcc Ag, diamond Ge and trigonal Te.", "Our list of phases has no other structure of this formula, so none was compared."], "structure": {"cell": {"a": 4.497, "b": 7.817, "c": 10.193, "beta": 92.83}, "sites": [["Ag", "2a", 0, 0, 0], ["Ge", "2e", 0.1744, 0.25, 0.3697], ["Te", "2e", 0.54, 0.25, 0.0467], ["Te", "2e", 0.8252, 0.25, 0.5834], ["Te", "4f", 0.1768, 0.5017, 0.7436]], "relaxed_in": "r²SCAN+rVV10", "before_relaxation": {"source": "a calculated one from the Alexandria database", "space_group": "P2_1/m", "cell": {"a": 4.581, "b": 7.92, "c": 10.32, "beta": 91.68}, "sites": [["Ag", "2a", 0, 0, 0], ["Ge", "2e", 0.1972, 0.25, 0.3656], ["Te", "2e", 0.5572, 0.25, 0.0467], ["Te", "2e", 0.8409, 0.25, 0.5819], ["Te", "4f", 0.1664, 0.5044, 0.74]]}}, "values": {"formation_energy_eV_per_atom": 0.041, "energy_above_hull_meV_per_atom": 85, "cohesive_energy_eV_per_atom": 2.83, "band_gap_eV": 0.0, "states_at_fermi_level_per_eV_per_atom": 0.45, "unenhanced_sommerfeld_coefficient_mJ_per_K2_per_mol_of_atoms": 1.05, "density_g_per_cm3": 6.41, "volume_Å3_per_atom": 29.82, "magnetic_order": "none", "formation_energy_with_spin_orbit_eV_per_atom": 0.042, "band_gap_with_spin_orbit_eV": 0.0, "states_at_fermi_level_with_spin_orbit_per_eV_per_atom": 0.39, "dimensions_of_bonding": 3, "is_polar": false, "nearest_neighbours_Å": {"Ge–Te": 2.72, "Ag–Te": 2.77}, "neighbours": {"Ag": "6 Te (2 at 2.77, 2 at 2.90 and 2 at 3.14 Å)", "Ge": "3 Te (2 at 2.72 and 1 at 2.75 Å) [GeTe₃ trigonal pyramid]", "Te1": "4 Ag (2 at 2.90 and 2 at 3.14 Å) and 2 Te at 3.11 Å", "Te2": "1 Ge at 2.75 Å and 2 Te at 2.96 Å", "Te3": "1 Ge at 2.72 Å, 1 Ag at 2.77 Å and 2 Te at 2.96 and 3.11 Å"}, "shortest_distances_of_other_pairs_Å": {"Ag–Ag": 3.91}, "lowest_mixture_of_other_formulas": [{"formula": "Te", "share_of_atoms": 0.396}, {"formula": "Ag8GeTe6", "space_group": "Pna2_1", "share_of_atoms": 0.312, "formation_energy_eV_per_atom": -0.076, "structure_is_by_analogy": true}, {"formula": "GeTe", "space_group": "R-3m", "share_of_atoms": 0.292, "formation_energy_eV_per_atom": -0.069, "structure_is_from": "Alexandria"}], "energy_above_that_mixture_meV_per_atom": 85}, "notes_on_the_results": {"notes": ["Through its 6 Te, Ag shares edges with 4 Ag, and corners with 4 Ag (Ag–Te–Ag 161°) and 2 Ge. Through its 3 Te, Ge shares corners with 2 Ag.", "No lower state came from starting with parallel spins."], "on_the_method": {"known_error": "On compounds with a large volume per atom in our tests, it missed measured formation enthalpies by 0.06 eV per atom and volumes by 1.7% on average. Its competing phases and elements may have used any of our builds. Put on one zero, their energies agreed within 0.13 meV per atom in nine of ten, but about one magnetic run in fifty ended in another state."}}, "run_times": {"relaxation_and_ground_state": ["The learned potential PET-MAD, first guess at the structure, which DFT may not use (12 atoms): 9 s on 4 vCPUs (AMD EPYC).", "r²SCAN+rVV10 single point (12 atoms, 30 k-points, spin-polarised): 10 s on 4 vCPUs (AMD EPYC).", "r²SCAN+rVV10 single point, 4 runs (12 atoms): from 5 s (96 k-points, light settings) to 13 s (270 k-points) on 16 vCPUs (Intel Xeon), summing to 40 s.", "r²SCAN+rVV10 relaxation (12 atoms, 96 k-points, 12 steps): 51 s on 16 vCPUs (Intel Xeon).", "r²SCAN+rVV10 single point with band energies (12 atoms, 126 k-points, bands at 203 k-points): 11 s on 16 vCPUs (AMD EPYC).", "r²SCAN+rVV10 single point with density of states (12 atoms, 64 k-points, 512-point k-mesh for the density of states): 15 s on 16 vCPUs (Intel Xeon).", "r²SCAN+rVV10+SOC single point with density of states (12 atoms, 64 k-points, 512-point k-mesh for the density of states): 81 s on 16 vCPUs (Intel Xeon).", "Together these used 54 vCPU-minutes."]}}